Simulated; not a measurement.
{"formula": "V3WCr2", "space_group": "P4/mmm", "property": "orbital make-up of the electronic states", "method": {"name": "r²SCAN, with Löwdin's projections of the states", "program": "our DFT code", "known_error": "In our tests on 61 crystals, our DFT code and VASP agreed within 0.05 eV on a centre and 1 point on a share nine times in ten, but another choice of orbitals often changes a share by 10 to 60% of itself, and typically moves a centre by 0.1 eV, or by 0.3 for an early metal's d and 0.7 for a metal's p."}, "notes": ["Our DFT code projects the states on free atoms' orbitals, made orthogonal by Löwdin's method, and our own script averages over energy, so counts and shares are approximate.", "A shell's centre is the mean energy of the middle 80% of its filled states, over all its element's atoms, and its marks are the means around their 10% and 90% points. Its count includes its share of the bonds, so a formally empty shell has one too.", "Energies are from the Fermi level, and states are counted down to −17 eV. A shell may have gaps between its marks, so its centre is a mean and needn't be a level. Weight in a distant band can pull a mark far out, and the centre too.", "Densities of states are of both spins, and are converged to about 5%, except beside narrow peaks and in dips. Those at the Fermi level are averaged over about 0.1 eV, so beside a steep edge they take in its tail.", "The rest of the states lies in shells that aren't named, such as most elements' outer s, or in no orbital, as between the atoms. Most metals' empty p shells aren't projected on, so their neighbours' counts and shares take in part of that weight.", "These states are calculated without spin–orbit coupling, which would split W 5d.", "The remaining notes are on the crystal's structure and ground state.", "r²SCAN puts the magnetic metals Cr, Fe and Co too low in energy beside many of their compounds, so one that has been made can seem unstable, most of all where that element is among its competing phases.", "r²SCAN can give a metal moments that are too large, or that the real one lacks, and can choose the wrong order."], "structure": {"cell": {"a": 2.988, "c": 8.959}, "sites": [["V", "1a", 0, 0, 0], ["V", "2g", 0, 0, 0.3239], ["W", "1d", 0.5, 0.5, 0.5], ["Cr", "2h", 0.5, 0.5, 0.163]], "relaxed_in": "r²SCAN", "starting_structure": "a calculated one from the Alexandria database"}, "values": {"filled_shells": {"V 3d": {"electrons_per_atom": 3.9, "centre_eV": -1.57, "lower_mark_eV": -3.4, "upper_mark_eV": -0.3}, "W 5d": {"electrons_per_atom": 5.1, "centre_eV": -2.28, "lower_mark_eV": -4.1, "upper_mark_eV": -0.5}, "Cr 3d": {"electrons_per_atom": 5.2, "centre_eV": -1.59, "lower_mark_eV": -3.1, "upper_mark_eV": -0.5}}, "states_at_the_fermi_level_per_eV_per_atom": 0.82, "mean_states_per_eV_per_atom_in_ranges_from_the_fermi_level": {"−1.5 to 0 eV": 1.62, "−0.3 to 0 eV": 1.17, "0 to 0.3 eV": 0.68, "0 to 1.5 eV": 0.51}, "shares_at_the_fermi_level_percent": {"V 3d": 48, "Cr 3d": 25, "W 5d": 10, "the rest": 17}, "states_at_the_fermi_level_per_eV_per_atom_of_its_element": {"V 3d": 0.78, "W 5d": 0.52, "Cr 3d": 0.62}}, "ground_state": {"method": "r²SCAN", "program": "our DFT code", "energy_above_hull_meV_per_atom": 42, "magnetic_order": "antiferromagnetic"}, "notes_on_the_results": {"notes": ["Within 1.5 eV of the Fermi level the density of states, per eV and atom and averaged over about 0.1 eV, is highest (2.02) at −0.80 eV. It stays above half of that from −2.12 to −0.08 eV, which reaches beyond those 1.5 eV. Within 1.5 eV of the Fermi level it is lowest (0.26) at +0.75 eV."]}, "run_times": {"this_property": ["Our DFT code, r²SCAN single point with density of states (12 atoms, 432 k-points, 1,936-point k-mesh for the density of states, spin-polarised): 63 s on 16 vCPUs (AMD EPYC)."]}}